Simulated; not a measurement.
{"formula": "Na8Ga2O7", "space_group": "P2_1/c", "property": "point defect", "of": {"defect": "Ga on Na's site", "site": ["Na", "4e", -0.0002, 0.2321, 0.1277]}, "method": {"name": "HSE06 supercell at one k-point, with the atoms held where r²SCAN left them after a search in PBEsol, and corrected for its size", "program": "VASP 6.6.1, with our DFT code for the band gap and the permittivities, and pydefect 0.10.1 for the correction"}, "notes": ["Only the nearest neighbours are listed, so longer bonds may be left out.", "The remaining notes are on the crystal's structure and ground state.", "The gap in r²SCAN is typically 20 to 30% too narrow, by our tests."], "caution": "Some of these results are doubtful; see the notes after them.", "values": {"host_band_gap_eV": 3.98, "stable_charges": null, "transition_levels": [{"charges": "+2/0", "above_valence_band_eV": null, "below_conduction_band_eV": null}]}, "structure": {"cell": {"a": 8.611, "b": 10.914, "c": 9.969, "beta": 107.69}, "sites": [["Na", "4e", -0.0002, 0.2321, 0.1277], ["Na", "4e", 0.0687, 0.0281, 0.6434], ["Na", "4e", 0.1596, 0.5039, 0.4828], ["Na", "4e", 0.2132, 0.2502, 0.9294], ["Na", "4e", 0.2435, 0.5539, 0.7904], ["Na", "4e", 0.3824, 0.026, 0.5781], ["Na", "4e", 0.3946, 0.7402, 0.4679], ["Na", "4e", 0.4139, 0.0381, 0.8566], ["Ga", "4e", 0.1927, 0.7158, 0.154], ["Ga", "4e", 0.4068, 0.2026, 0.226], ["O", "4e", 0.0446, 0.6526, 0.6073], ["O", "4e", 0.1729, 0.616, 0.9976], ["O", "4e", 0.1784, 0.6184, 0.3013], ["O", "4e", 0.2503, 0.1757, 0.6834], ["O", "4e", 0.3979, 0.1115, 0.379], ["O", "4e", 0.394, 0.1106, 0.0675], ["O", "4e", 0.3971, 0.7021, 0.7175]], "relaxed_in": "r²SCAN", "starting_structure": "a measured one from the Crystallography Open Database"}, "ground_state": {"method": "r²SCAN", "program": "our DFT code", "energy_above_hull_meV_per_atom": 0, "magnetic_order": "none"}, "notes_on_the_results": {"notes": ["Charges from +2 to 0 were calculated, in a supercell of 68 atoms whose images lie 8.6 Å apart. There, at one mean-value k-point, away from Γ, VASP relaxed 13 defect structures with PBEsol, and then, with r²SCAN, the best at each charge that the defect held. A relaxation stops, often at its first step in the second functional, once it is predicted to gain under 4 meV more in the first or 8 meV in the second, and that gain is counted. One that runs out of steps may have up to 50 meV left. The size correction (after Kumagai and Oba) uses a static permittivity of 7.4 to 9.9 by axis. Of three sites it is on the one that is lowest at a charge of +2, by 0.39 and 0.73 eV in PBEsol. Its other charges were started only there, and on another site its levels may differ. Of the eight sites that Na has, only three were calculated.", "VASP then ran HSE06 on three of the defect's structures and on the perfect cell, with the atoms held. Those are the states that were stable in r²SCAN or might become so, and the hybrid hasn't tested any other charge. The valence-band top is the perfect cell's highest level, moved by r²SCAN's step from its k-point to the true top, and the gap of 4.0 eV is HSE06's by our DFT code.", "As the Fermi level rises through the gap, the defect's charge seems to go from +2 to 0. (+2/0) isn't settled: at a charge of +1, the study in r²SCAN, with self-interaction taken out, traps its electron, and the hybrid binds it less than that study does, and by under 0.6 eV if at all, on a structure from that study. Whatever that state's energy, the charges +2 and 0 cross 3.29 eV above the valence-band top and 0.69 eV below the conduction-band bottom. The charge of 0 may not be stable at all, since the state at a charge of +1 may lie lower. No negative state was found to be stable in the gap.", "Counting from the valence-band top, the study from r²SCAN's energies, in the same gap, has (+2/+1) at 2.55 eV; (+1/0) unsettled at 3.76 eV. That study's energy at a charge of +1 isn't plain r²SCAN's, whose self-interaction tends to spread a carrier. The trapped electron's energy is taken from its orbital, as calculated in the same structure without that carrier. Not all of that study's levels are settled.", "At a charge of +2, it has 4 O at 1.85 to 1.92 Å and 1 Na at 2.77 Å, where Na had 4 O at 2.25 to 2.42 Å and 1 Na at 2.68 Å. At a charge of 0, it has 3 O at 2.16 Å, where Na had 4 O at 2.25 to 2.42 Å and 1 Na at 2.68 Å (of which 1 Na is now 2.98 Å away and 1 O is now 2.63 Å away), and lies 0.3 Å off the site.", "With self-interaction taken out, the study in r²SCAN traps an electron 1.43 eV from the conduction-band bottom, at a charge of +1. Methods can differ by half an eV or more on such a carrier, even on one structure.", "No run was made at a negative charge, since the search stops where PBEsol shows no level of the defect's own for more electrons, so such a state isn't ruled out.", "These further numbers aren't settled. A state at a charge of +1 isn't counted, since a carrier is bound less than in r²SCAN with its self-interaction taken out. If it is counted, then by HSE06's own states, at +2, +1 and 0, the metastable (+2/+1) lies 0.55 eV below the conduction-band bottom.", "HSE06 often makes so wide a gap too narrow, by a few tenths of an eV or, in the widest, by over 2 eV, so levels may lie further from one edge or both than is given, and one just inside the true gap may be missed."], "on_the_method": {"known_error": "This sort of defect wasn't checked systematically, but donors' levels deeper than 0.1 eV were 0.3 eV from measured ones on average, and anion vacancies' 0.5 eV."}}, "run_times": {"this_property": ["Our DFT code, r²SCAN single point (68 atoms, 12 k-points): 8 s on 16 vCPUs (AMD EPYC).", "Our DFT code, HSE06 single point with band energies (68 atoms, 12 k-points, bands at 1 k-point): 4.1 min on 32 vCPUs (AMD EPYC).", "Our DFT code, r²SCAN single point with band energies (68 atoms, 24 k-points, bands at 4 k-points): 17 s on 16 vCPUs (AMD EPYC).", "Our DFT code, r²SCAN DFPT Γ-point phonons, permittivity and Born charges with their ground state (68 atoms, 12 k-points, further k-points of its own for the field's response): 6.3 min on 16 vCPUs (AMD EPYC).", "pydefect, finite-size charge corrections, 18 runs: 1 to 4 s each on 4 vCPUs (AMD EPYC), summing to 41 s.", "Its runs, timed or not, include those on the perfect crystal, and the semilocal search for the defect's structures."]}}